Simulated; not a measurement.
{"capacitor": "A film of wurtzite AlN (0001), 6 cation planes thick, at the polar bulk's lattice, between Al(111) electrodes", "model": "It's a periodic stack at 0 K, which starts as one domain with abrupt, coherent interfaces, though the search may move their outermost anions. One slab of the electrode joins the film's top to the next image's bottom, which shorts the capacitor. The cell's area is 58.3 Å², each plane has 7 of the film's cations, and the electrodes are strained onto it. Unless a change is named, the film starts stoichiometric, in whole bilayers. Polarisation is counted from the flat, layered form's, so it points to the metal-polar face.", "method": "Plane-wave PAW DFT in VASP 6.6.1 at 520 eV, with 4 irreducible k-points, Gaussian smearing of 0.15 eV and no spin. For each face the learned potential PET-MAD proposed structures, from a basin-hopping search of the registry and the outermost atoms' places, at one orientation of the electrode. Where it found several low ones, they were ranked by three DFT steps each, in a film of 6 cation planes whose middle was held as in the bulk. The whole stack's atoms and its third cell vector were then relaxed in r²SCAN+rVV10, with PET-MAD proposing the steps. Every other method is a single point on that structure. A barrier is the distance from the Fermi level to the film's band edge, extrapolated to its outermost cations along the straight line of the electrostatic potential at its middle's atoms, whose slope is the field. In a polar (001) fluorite that line is fitted with a tail from each face, which falls to 31% a plane, so its field is the one that the middle would have without the faces' distortions. r²SCAN+rVV10's edges are those of a crystal that repeats the film's middle, on a Γ-centred mesh and without spin–orbit coupling. Each other method's edges are those, moved by its difference from r²SCAN+rVV10 in the bulk. r²SCAN+rVV10, PBEsol, LDA and RPBE, whose gaps are too small, are each self-consistent in the whole stack, as is TASK, whose gap is wider. The values with HSE06's edges keep r²SCAN+rVV10's potential and Fermi level in the stack. The polarisation is the Berry phase of the crystal that repeats the middle, and the displacement field adds the electrons' response to the film's field, by PBEsol's optical permittivity. A layer's offset is null where it lacks a fifth or more of the bulk's anions. A contact is a pair within 1.2 times the sum of its covalent radii, and isn't a bond where anions lie between two metals.", "known_errors": "These ideal interfaces miss our marks against measured ones, which are rough, oxidised and full of defects. Our 52 barriers with HSE06's edges are a mean of 0.6 eV (28%) off, counting three that we couldn't calculate as wholly wrong, and their changes between electrodes 0.47 eV (94%), with 71% of signs right. In GaN the Fermi level always came out too near the valence band, by up to 1.2 eV. In our own tests, HSE06 in the whole stack differed from its edges alone by a mean of 0.15 eV, and by up to 0.7 (25%). An electrode twice as thick moved two stacks' barriers by up to 0.07 eV (3%), and Quantum ESPRESSO matched VASP's PBEsol barriers to a mean of 0.01 eV (under 1%). The barriers' changes on switching also miss our mark. Eight are a mean of 0.7 eV (130%) from measured ones, which is worse than guessing no change. SrRuO₃'s screening length on BaTiO₃ is 2.1 and 3.4 times two measured ones. An electrode twice as thick moved two stacks' changes by 0.05 eV (14 and 10%). Faces of nearly the same energy can have very different barriers, and the search can miss a lower one. Between HfO₂, Hf₀.₅Zr₀.₅O₂ and ZrO₂ on one electrode, beyond the usual shift between those films, 30% of the barriers differed by over 0.25 eV (14% of their mean), and the worst by 2.5 eV, which can reverse the change on switching. So such a difference may come from the face that was found, and not from the film or electrode.", "numerical_checks": "The relaxation took 6 DFT points, and left a largest force of 0.016 eV/Å. A single point with spin ended with no moment over 0.05 µB. A finer k-mesh moves PBEsol's barriers by up to 0.025 eV (0.6% of its gap), and the voltage across the film from 0.081 to 0.095 V (by 17%).", "the_film's_bulk": {"lattice": "stress-free", "atoms_in_its_cell": 4, "that_cell's_r²SCAN+rVV10_edges_A": [3.101, 3.101, 4.968], "angles_deg": [90.0, 90.0, 120.0], "gaps_eV": {"r²SCAN+rVV10": 4.93, "PBEsol": 4.22, "LDA": 4.32, "RPBE": 4.34, "TASK": 6.01, "HSE06": 5.67}, "the_polar_phase's_r²SCAN+rVV10_polarisation_across_the_film_uC_per_cm2": 135.2, "its_PBEsol_optical_permittivity": 4.7}, "the_electrodes": {"crystal": "fcc Al", "face": "Al(111)", "r²SCAN+rVV10_bulk_a_b_c_A": [3.984, 3.984, 3.984], "principal_strains_to_fit_the_film_percent": [-2.9, -2.9], "atomic_planes": 5, "atoms_in_its_first_plane": {"Al": 9}}, "on_switching": {"about": "The downward state is the upward one inverted. Each polarity has its own lowest interfaces, so these include any change in their bonding or registry, which a real electrode may not follow. The effective screening length is ε₀ times the barrier's change over the displacement field's, and is negative where that bonding outweighs the imperfect screening.", "either_electrode": {"electron_barrier_with_the_polarisation_pointing_away_less_towards_it_eV": {"r²SCAN+rVV10": -0.1, "PBEsol": -0.08, "LDA": -0.07, "RPBE": -0.09, "TASK": -0.15, "the_methods_agree_in_sign": "yes", "PBEsol_on_a_finer_k-mesh": -0.09}, "r²SCAN+rVV10_effective_screening_length_A": -0.003}}, "polarised_upwards": {"outcome": "It stays polar, with 100% of the bulk's polarisation across its middle.", "between_the_outermost_cation_planes_A": 12.46, "barriers_at_the_bottom_and_top_eV": {"HSE06's edges on r²SCAN+rVV10's line-up": {"for_electrons": [2.35, 2.45], "for_holes": [3.32, 3.22]}, "r²SCAN+rVV10": {"for_electrons": [2.26, 2.36], "for_holes": [2.67, 2.57]}, "PBEsol": {"for_electrons": [1.83, 1.91], "for_holes": [2.39, 2.31]}, "LDA": {"for_electrons": [1.91, 1.98], "for_holes": [2.41, 2.34]}, "RPBE": {"for_electrons": [1.92, 2.01], "for_holes": [2.42, 2.33]}, "TASK": {"for_electrons": [3.0, 3.15], "for_holes": [3.01, 2.86]}, "PBEsol_on_a_finer_k-mesh": {"for_electrons": [1.84, 1.93], "for_holes": [2.38, 2.29]}}, "upward_field_in_the_film_MV_per_cm": {"r²SCAN+rVV10": 0.8, "PBEsol": 0.7, "LDA": 0.6, "RPBE": 0.7, "TASK": 1.2}, "r²SCAN+rVV10_in_the_middle": {"upward_polarisation_of_its_structure_at_no_field_uC_per_cm2": 135.6, "upward_displacement_field_uC_per_cm2": 135.9, "strain_across_the_film_percent": 0.1}, "r²SCAN+rVV10_cation_planes_from_the_bottom": {"height_A": [0.0, 2.49, 4.97, 7.46, 9.94, 12.46], "cations'_offset_above_their_layer's_anions_A": [0.58, 0.59, 0.59, 0.59, 0.59, 0.62], "that_offset_in_the_bulk_A": [0.59, 0.59, 0.59, 0.59, 0.59, 0.59], "states_at_the_Fermi_level_per_eV_and_cation": [0.0036, 0.00036, 7.5e-05, 0.00035, 0.0043, 0.032], "cations'_mean_Bader_charge_e": [2.4, 2.4, 2.4, 2.4, 2.4, 2.13]}, "r²SCAN+rVV10_interfaces": {"bottom": {"outermost_cations_to_the_electrode's_first_plane_A": 2.85, "that_plane's_buckling_A": 2.0, "outermost_non-metals'_heights_beyond_those_cations_A": {"N": [0.46, 0.59, 0.59, 0.59, 0.61, 0.61, 0.62]}, "contacts_from_the_film_to_the_electrode": [{"pair": "N–Al", "per_nm2": 12.0, "shortest_and_mean_A": [1.91, 1.92]}, {"pair": "Al–Al", "per_nm2": 1.7, "shortest_and_mean_A": [2.9, 2.9]}], "Bader_charge_of_the_electrode's_nearer_half_e_per_nm2": 6.9, "outermost_non-metals'_mean_Bader_charges_e": {"N": -2.41}, "search": "PET-MAD relaxed 192 structures, and DFT tried 3. In J/m² over the chosen one they had 0.00, 0.25, 0.25 in r²SCAN+rVV10, roughly, and 0.00, 0.30, 0.31 on PET-MAD."}, "top": {"outermost_cations_to_the_electrode's_first_plane_A": 2.59, "that_plane's_buckling_A": 0.16, "outermost_non-metals'_heights_beyond_those_cations_A": {"N": [-0.63, -0.63, -0.63, -0.63, -0.62, -0.62, -0.59]}, "contacts_from_the_film_to_the_electrode": [{"pair": "Al–Al", "per_nm2": 12.0, "shortest_and_mean_A": [2.68, 2.77]}], "Bader_charge_of_the_electrode's_nearer_half_e_per_nm2": -3.35, "outermost_non-metals'_mean_Bader_charges_e": {"N": -2.41}, "search": "Of 192 structures relaxed on PET-MAD, no other was distinct and low enough to try in DFT."}}, "r²SCAN+rVV10_structure": {"formula": "N42Al87", "cell_A": [[-1.55, 8.056, 0.0], [-7.752, 2.685, 0.0], [-1.052, -1.142, 28.157]], "only_these_atoms_are_printed": "those from 0.7 Å inside the outermost cations' planes to 3.7 Å outside", "atoms_x_y_z_A": "Al -5.99 9.23 -2.52; Al -4.56 5.96 -2.52; Al -8.08 6.35 -2.51; Al -5.84 3.56 -2.47; Al -1.71 1.28 -2.47; Al -1.78 5.96 -2.47; Al -3.12 3.60 -2.39; N -6.20 8.97 -0.62; N -7.77 6.29 -0.61; N -4.67 6.27 -0.61; N -6.20 3.59 -0.59; N -1.57 0.93 -0.59; N -1.57 6.27 -0.59; N -3.11 3.60 -0.46; Al -0.01 0.02 -0.06; Al -4.66 8.06 -0.03; Al -6.22 5.39 -0.02; Al -7.75 8.08 -0.02; Al -4.66 2.69 0.04; Al -1.55 2.71 0.04; Al -3.13 5.39 0.04; N -6.21 5.39 11.83; N -1.57 2.70 11.83; N -4.68 2.71 11.84; N -7.76 8.06 11.84; N -0.02 0.01 11.84; N -4.66 8.08 11.84; N -3.12 5.39 11.87; Al -6.22 8.97 12.44; Al -4.67 6.29 12.46; Al -6.23 3.61 12.47; Al -7.77 6.27 12.47; Al -1.55 0.92 12.47; Al -3.13 3.59 12.47; Al -1.55 6.28 12.47; Al -7.76 4.52 14.96; Al -3.12 5.43 15.02; Al -8.30 7.19 15.04; Al -5.68 6.35 15.05; Al -8.80 9.87 15.07; Al -5.20 3.65 15.07; Al -2.63 2.74 15.07; Al -3.60 8.12 15.09; Al -6.22 9.01 15.13"}}, "notes_on_the_results": {"doubts": ["In this stack, the bottom electrode's planes 1 and 2, counted from the film, rearranged, with atoms up to 1.2 Å (rms) from its crystal's sites."]}, "run_times": ["r²SCAN+rVV10 relaxation of the film's bulk crystal in VASP (4 atoms): 126 s on 32 vCPUs (AMD EPYC).", "r²SCAN+rVV10, PBEsol, LDA, RPBE, TASK band edges of the film's bulk crystal in VASP (4 atoms): 22 s on 32 vCPUs (AMD EPYC).", "HSE06 band edges of the film's bulk crystal in VASP (4 atoms): 49 s on 32 vCPUs (AMD EPYC).", "r²SCAN+rVV10 Berry phases and PBEsol optical permittivity of the film's bulk crystal in VASP (4 atoms): 206 s on 32 vCPUs (Intel Xeon).", "r²SCAN+rVV10 relaxation of an electrode's bulk crystal in VASP (4 atoms): 194 s on 16 vCPUs (AMD EPYC).", "search for an interface's structure with the learned potential PET-MAD, 2 runs (101 atoms): 590 to 599 s each on 32 vCPUs (AMD EPYC).", "first relaxation of a capacitor with the learned potential PET-MAD, 3 runs (129 atoms): 15 to 18 s each on 8 vCPUs (AMD EPYC).", "r²SCAN+rVV10 relaxation of a capacitor in VASP, with steps from PET-MAD, 4 runs (129 atoms): 1,293 to 2,255 s each on 32 vCPUs (AMD EPYC).", "r²SCAN+rVV10 single point of a capacitor in VASP, with Bader charges by critic2 (129 atoms): 595 s on 32 vCPUs (Intel Xeon).", "PBEsol, LDA, RPBE single points of a capacitor in VASP (129 atoms): 419 s on 32 vCPUs (AMD EPYC).", "PBEsol single point of a capacitor in VASP (129 atoms): 233 s on 32 vCPUs (AMD EPYC).", "r²SCAN+rVV10 single point of a capacitor with spin in VASP (129 atoms): 2,236 s on 32 vCPUs (Intel Xeon).", "TASK single point of a capacitor in VASP (129 atoms): 307 s on 32 vCPUs (AMD EPYC).", "r²SCAN+rVV10 band edges and Berry phase of a crystal that repeats the film's middle in VASP (4 atoms): 49 s on 32 vCPUs (AMD EPYC)."]}